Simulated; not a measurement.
{"formula": "BiGaV2O8", "space_group": "P-3m1", "property": "band gap under pressure", "method": {"name": "r²SCAN, from cells of slightly less and more volume with the shape and atoms relaxed, at 0 K", "program": "dft", "known_error": "In our tests of r²SCAN on nine mostly stiff crystals without moments, the gap's dE/d ln V was on average 1.0 eV from the measured one and its dE/dP 7 meV per GPa, though a soft crystal's error per GPa can be many times that."}, "notes": ["The slopes leave out spin–orbit coupling, which can change them.", "The remaining notes are on the crystal's structure and ground state.", "With spin–orbit coupling a gap in r²SCAN is usually too narrow, so it needn't be nearer the real one than the gap without."], "caution": "Some of these results are doubtful; see the notes after them.", "structure": {"cell": {"a": 5.525, "c": 6.265}, "sites": [["Bi", "1a", 0, 0, 0], ["Ga", "1b", 0, 0, 0.5], ["V", "2d", "1/3", "2/3", 0.2249], ["O", "2d", "1/3", "2/3", 0.9656], ["O", "6i", 0.1581, 0.8419, 0.3005]], "relaxed_in": "r²SCAN", "starting_structure": "a calculated one from the Alexandria database"}, "values": {"gap_slope_with_pressure_meV_per_GPa": 11.1, "gap_slope_with_log_volume_eV": -1.27, "least_direct_gap_slope_with_log_volume_eV": null, "hydrostatic_bulk_modulus_GPa": 115}, "ground_state": {"method": "r²SCAN", "program": "dft", "energy_above_hull_meV_per_atom": 78, "band_gap_eV": 3.03, "band_gap_with_spin_orbit_eV": 2.48, "magnetic_order": "none"}, "notes_on_the_results": {"notes": ["With 2% less and more volume (steps of 0.02 in ln V), and the shape and atoms relaxed, the pressure changes by +2.39 and −2.20 GPa, which is a bulk modulus of 115 GPa. Each 1% of volume changes a by 0.32% and c by 0.36%.", "The r²SCAN gap changes by +24 meV when squeezed and by −27 meV when stretched, so dE/d ln V is −1.27 eV and dE/dP is 11.1 meV per GPa.", "The least direct gap changes by +11 meV when squeezed and by −45 meV when stretched. Those make no single slope. The squeezed side alone gives a dE/d ln V of −0.57 eV and the stretched side −2.24, and neither counts as a result.", "The remaining notes are on the crystal's structure and ground state.", "Without spin–orbit coupling, a wide gap in r²SCAN of an oxide of Bi is typically within about 10% of the measured edge of absorption."]}, "run_times": {"this_property": ["r²SCAN relaxation in a fixed cell, 5 runs (12 atoms, 288 k-points): from 8 s (2 steps) to 11 s (5 steps) on 16 vCPUs (AMD EPYC), summing to 45 s.", "r²SCAN single point with band energies, 3 runs (12 atoms, bands at 45 k-points): from 10 s (72 k-points) to 11 s (4×4×4 k-mesh) on 4 vCPUs (AMD EPYC), summing to 32 s.", "Together these used 14 vCPU-minutes."]}}